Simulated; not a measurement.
{"material": "Y₀.₅Bi₀.₅InO₃/KSbO₃ on KSbO₃(001)", "family": "junctions of perovskite oxides", "design": {"substrate": "KSbO3", "face": "001", "first": "Y0.5Bi0.5InO3", "second": "KSbO3"}, "method": "PAW at 520 eV. Each layer is relaxed in r²SCAN as a strained bulk crystal. Its band edges are those of a dielectric-dependent hybrid, which is PBE0 with its share of exact exchange set once to the inverse of the layer's electronic permittivity in r²SCAN. r²SCAN adds the shifts from a finer k-mesh and from spin–orbit coupling. The potentials at the atoms of an r²SCAN superlattice line up the two layers, whose middles are held while the interfaces relax, and the barriers are the mean of its two interfaces'.", "check_against_measurements": {"summary": "The barrier for holes was compared with five measured junctions (Schafranek et al., 2011; Treske et al., 2015; Baniecki et al., 2017; Kim et al., 2019; Hoffmann et al., 2026), which are too few for a verdict. Two of the five are photoemission values that their authors think 0.3 and 0.4 eV too small, and two more junctions were left out since laboratories disagree. Its mean error was 0.58 eV in a value, more than the measured values' mean size of 0.34 eV, and 0.43 eV in a change between two junctions, which beats predicting no change (0.73 eV) only through one of the five. Two barriers calculated as 1.1 eV were measured as 0.16 and 0.30 eV, and one calculated as −0.54 eV as 0.15 eV. HSE06, which hadn't been chosen beforehand, did better on the same five, with 0.37 eV in a value and 0.16 eV in a change. The barrier for electrons did worse than predicting no change, with a mean error of 1.2 eV on six junctions, whose values were derived from valence offsets and gaps, or from tunnelling fits that their authors call underestimates (Kim et al., 2017 and 2019; Cho et al., 2021). Alloys and the gaps are unchecked.", "properties": {"barrier for holes": {"bar": "missed, with too few cases, an error in a change of 0.43 eV, against a bar of 0.35 and 0.73 for predicting no change, and an error in a value of 0.58 eV, against a bar of 0.17", "least_change_taken_as_resolved": "0.75 eV"}}, "failed": {"barrier for electrons": "an error in a change of 0.83 eV, against a bar of 0.13 and 0.27 for predicting no change"}}, "no_result": "A layer has next to no gap in r²SCAN, so it has no permittivity to set the hybrid by.", "run_times": ["r²SCAN relaxation of a strained layer in the DFT code, 4 runs (20 atoms): 31 to 92 s each on 16 vCPUs (AMD EPYC, Intel Xeon).", "r²SCAN bands and permittivity of a strained layer in the DFT code (20 atoms): 143 s on 16 vCPUs (Intel Xeon).", "r²SCAN bands and permittivity of a strained layer in the DFT code, with no result: 6 s on 16 vCPUs (AMD EPYC).", "r²SCAN relaxation of the superlattice (120 atoms): 1,023 s on 16 vCPUs (Intel Xeon)."]}